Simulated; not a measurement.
{"formula": "ScZrAs2", "space_group": "I4_1/amd", "property": "Bader charges", "method": {"name": "r²SCAN, with Bader's analysis of the density", "program": "our DFT code", "known_error": "In our tests on over 100 crystals, our DFT code's and VASP's mean charges of an element differed by 0.01 e in the median, and by about 0.3 e at most, in perchlorates, where our DFT code's match a calculation with all the electrons."}, "notes": ["A Bader charge is not an oxidation state: in a salt it's usually smaller, and in an alloy it also counts how the atoms share the space.", "Our own script averages the atoms' charges, and gives any maximum of the density on a bond between two like atoms of a non-metal or metalloid to those atoms.", "Electrons between the atoms, as in an electride, count as an atom's unless the density has a maximum there."], "values": {"mean_charges_e": {"Sc": 1.64, "Zr": 1.73, "As": -1.68}, "mean_basin_volumes_Å3": {"Sc": 11.0, "Zr": 14.5, "As": 27.9}}, "structure": {"origin_choice": 2, "cell": {"a": 5.451, "c": 10.944}, "sites": [["Sc", "4a", 0, 0.75, 0.125], ["Zr", "4b", 0, 0.25, 0.375], ["As", "8e", 0, 0.25, 0.1235]], "relaxed_in": "r²SCAN", "starting_structure": "a calculated one, made by putting other elements into a structure from the Materials Project or the Crystallography Open Database and relaxing it with the learned potential PET-OMat"}, "ground_state": {"method": "r²SCAN", "program": "our DFT code", "energy_above_hull_meV_per_atom": 12, "magnetic_order": "none"}, "run_times": {"this_property": ["Our DFT code, r²SCAN single point with Bader charges (8 atoms, 600 k-points): 16 s on 4 vCPUs (AMD EPYC)."]}}